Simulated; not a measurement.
{"step": "Co(iPr-dad)2* → Co(iPr-dad)* + iPr-dad*", "covered_by": "Si*, 24 in the cell, or 16.1 a nm²", "abbreviations": {"iPr-dad": "1,4-diisopropyl-1,4-diazabutadiene, C8H16N2"}, "face": "CoSi₂(111)", "about": "Part of a network of reactions for the thermal atomic layer deposition of CoSi2 on itself. The slab was cut from the crystal at rev-vdW-DF2's lattice (a = 5.349 Å), and is 10.7 Å thick, with its lowest 50% of atoms held and Si outermost. In rev-vdW-DF2 it had the lowest surface energy of 18 endings of 9 low-index faces that aren't polar, each in its smallest cell, at chemical potentials midway between those of the film's equilibria with its two neighbouring solids. In rev-vdW-DF2's tests of this slab with Cl, CO and an adatom, a finer k-mesh than the energies' moved an energy of adsorption by up to 0.02 eV (1.6%), a wider cell (where the site was the same) by 0.01 eV (1.2%), and more held layers by 0.09 eV (7.5%), where the percentages are of those energies' mean size.", "method": "Plane-wave PAW DFT in our DFT code. rev-vdW-DF2 made the structures and vibrations, from starts that learned potentials proposed, and r²SCAN+rVV10, optB88-vdW and RPBE are single points on those structures. optB88-vdW is close kin to rev-vdW-DF2, so their agreement shows little. RPBE has no dispersion, so it binds large fragments too weakly, to the slab and to each other. A star marks what is adsorbed. Energies are electronic, with no zero-point energy unless they say so. PET-MAD ran with D3 dispersion. The slab is Co48Si96, with its lowest 72 atoms held, in a cell of 1.49 nm² by 35 Å, with a dipole correction. Its k-mesh is 2×2 shifted for structures and 3×3 shifted for energies, which are extrapolated from a Gaussian smearing of 0.2 eV. Each energy had a search for lower electronic states. rev-vdW-DF2's also tested for a magnet, and the other methods have spin only where it found one. In a bond or a structure the slab's atoms are marked (s) and the layer's (l), and z is from the slab's highest atom under the layer alone. Atoms count as bonded within 1.22 times the sum of their covalent radii plus 0.1 Å, and hollows of different stacking aren't told apart. Wavenumbers are with the slab held still, so by the reduced mass the stretch of a bond to one of its atoms is too low, by up to about half where that atom is much the lighter. The layer is held still too, so the stretch of a heavy atom's bond to one of its light atoms can be several times too low. The layer serves as the surface. Its atoms stay near their places in the lowest arrangement found in which all touch the slab, and none of the slab's moves by over about 1.8 Å. Each energy is taken against that layer alone. Whatever the equation names is added to the whole layer. Whether such a layer would form, or last at a process's temperature, isn't tested here. Each reactant and product is at its lowest found, in a cell of its own with the whole layer. But Co(iPr-dad)2* was sought by landing the free molecule, so a lower form may lie behind a barrier. A path may pass through such a form, and the values still count from the given one.", "the_layer_alone_in_rev-vdW-DF2": {"copies_by_their_bonds": {"Si to 1 Si": 12, "Si to 1 Co and 3 Si": 12}, "contacts_of_bonding_length_between_copies": {"Si–Si": 36}}, "search": "The learned potential PET-MAD began 64 scans, and refined the lowest. DFT tried 4 of its lowest paths, and a lower one may exist. Moves between sites are taken to be faster than the step.", "known_errors": ["Against 15 barriers of small molecules on Ru, Rh, Ir and NiAl, derived from measurements (three are those of functionals that match molecular beams, one of them RPBE), the mean absolute error was 0.41 eV (46% of the mean size) in rev-vdW-DF2, 0.50 (55%) in r²SCAN+rVV10, 0.35 (39%) in optB88-vdW and 0.16 (18%) in RPBE. On average rev-vdW-DF2 put the 7 from the gas 0.56 eV (77%) too low, the 5 splittings on the surface 0.29 eV (31%) too low and the 3 recombinations 0.28 eV (22%) too high. In rev-vdW-DF2, 29 differences between them of over 0.2 eV (0.87 on average) were 58% off, and 86% had the right sign. So rev-vdW-DF2 missed our pass mark (0.2 eV and 25%, with differences under 50% off and 85% right in sign). RPBE met it. Trends between faces are barely tested. No measured case had a halogen, a precursor or a large ligand, or was on Mo or a silicide.", "In all 26 whole reactions that were checked against tabulated enthalpies (of metal halides, carbonyls and RuO₄), all four methods put the way from the gaseous precursor to the film too far uphill, by a mean 1.6 to 1.9 eV a molecule (47% to 57% of the mean size). Their spread doesn't show this error, and how it's shared among the steps is unknown.", "That check is of clean faces. Among spectators only two values were checked, water's binding among O on Ru and CO's barrier to burning among O on Rh (with 0.44 of a layer, against the measured 0.5), and the mean absolute error was 0.18 eV (20% of the mean size) in rev-vdW-DF2, 0.33 (37%) in r²SCAN+rVV10, 0.18 (21%) in optB88-vdW and 0.27 (30%) in RPBE. These are too few for a pass.", "A lower arrangement may exist. A fragment that is no step's reactant has seldom had such a start.", "Of 161 random states and tops on covered faces, a search twice as long from another seed found one lower by over 0.1 eV for 29 (18%), by 1.12 eV at most, and only a higher one for 25. It found one for 1 of the 2 that had none.", "In 14 random cases with no spin in the narrower cells, VASP's r²SCAN+rVV10 gave the saddles' heights over their two ends within 0.008 eV of this program's on average (1.0% of their mean size), and 0.04 eV at worst."], "outcome": "On the lowest proposed path DFT couldn't converge this step's saddle, so the barrier is only an estimate, which may be too high or too low. The top is no stationary point: DFT relaxed it with its reacting coordinates held where PET-MAD's path was highest, and with springs on any other bond within the adsorbate that was about to part. ", "top_above_the_reactants_eV": {"clean": {"rev-vdW-DF2": 0.62, "r²SCAN+rVV10": 0.35, "optB88-vdW": 0.59, "RPBE": 0.52}}, "top_above_the_free_molecule_eV": {"clean": {"rev-vdW-DF2": -0.88, "r²SCAN+rVV10": -1.09, "optB88-vdW": -1.12, "RPBE": 0.93}}, "in_rev-vdW-DF2": {"apart": {"Co(iPr-dad)2*": "C to 1 Si"}, "at_the_top": {"bonds_to_the_slab_Å": {"Co1–Si(l)": [2.26, 2.31], "N12–Si(l)": [1.79], "N17–Si(l)": [1.81]}, "own_bonds_Å": {"C2–C6": 1.52, "C6–C8": 1.53, "C6–N12": 1.5, "N12–C13": 1.41, "C13–C15": 1.37, "C15–N17": 1.37, "N17–C18": 1.5, "C18–C20": 1.52, "C18–C24": 1.53, "C28–C32": 1.53, "C32–C34": 1.53, "Co1–N38": 1.91, "C32–N38": 1.49, "N38–C39": 1.31, "C39–C41": 1.43, "C41–N43": 1.29, "N43–C44": 1.47, "C44–C46": 1.53, "C44–C50": 1.53}, "bader_charge_e": -1.4, "bader_charges_e": {"Co1": 0.25, "C2": 0.01, "C6": 0.33, "C8": 0.0, "N12": -1.4, "C13": 0.3, "C15": 0.41, "N17": -1.4, "C18": 0.3, "C20": 0.02, "C24": 0.01, "C28": 0.01, "C32": 0.31, "C34": 0.02, "N38": -1.08, "C39": 0.53, "C41": 0.62, "N43": -1.08, "C44": 0.36, "C46": 0.02, "C50": 0.03}, "work_function_eV": {"the_layer_alone": 5.13, "with_it": 3.58}, "moment_of_the_cell_μB": 1.27}}, "notes": ["Co(iPr-dad)2* is bound differently on the clean face (no bond to the slab), so the two faces' values are of unlike states.", "Co(iPr-dad)2* is taken as it lands from the gas, with no full bond from its Co to the slab. A form with one may be much lower, and may be the one in which it lands on another face.", "The two faces' tops are bound in unlike ways, so their difference includes a change of path.", "In RPBE the reactant lies above the free molecule at this structure, so barriers and rates from that state mean little there."], "notes_on_the_results": {"doubts": ["The top moves an atom of the slab or the layer by 1.36 Å, so it doesn't simply lie on the face as that was cut."]}, "run_times": ["a search for a fragment's layers with the learned potential PET-MAD (179 atoms): 16,302 s on 16 vCPUs (Intel Xeon).", "anneals by molecular dynamics, and relaxations with a learned potential, and not DFT (168 atoms): 153 s on one shared H100.", "relaxations with a learned potential, and not DFT (168 atoms): 1 s on one shared H100.", "rev-vdW-DF2 relaxation of a slab in our DFT code, 3 runs (168 atoms): 102 to 180 s each on 16 vCPUs (AMD EPYC).", "rev-vdW-DF2 single point on a slab in our DFT code, with a search for lower electronic states, 2 runs (168 atoms): 65 to 819 s each on 16 vCPUs (AMD EPYC).", "a search for a fragment's poses with the learned potential PET-MAD (221 atoms): 3,857 s on 16 vCPUs (Intel Xeon).", "a search for a step's saddles with the learned potential PET-MAD (221 atoms): 14,702 s on 16 vCPUs (Intel Xeon).", "rev-vdW-DF2 search for a saddle and its ends in our DFT code, with the learned potential PET-MAD choosing the steps (221 atoms): 24,198 s on 16 vCPUs (AMD EPYC).", "a run of our DFT code that needed more memory (168 atoms): 401 s on 16 vCPUs (AMD EPYC).", "rev-vdW-DF2 single point on a slab in our DFT code, with a search for lower electronic states, 2 runs (168 to 221 atoms): 409 to 658 s each on 32 vCPUs (AMD EPYC, Intel Xeon).", "r²SCAN+rVV10 single point on a slab in our DFT code, with a search for lower electronic states (168 atoms): 782 s on 16 vCPUs (Intel Xeon).", "optB88-vdW single point on a slab in our DFT code, with a search for lower electronic states (168 atoms): 261 s on 16 vCPUs (Intel Xeon).", "RPBE single point on a slab in our DFT code, with a search for lower electronic states (168 atoms): 243 s on 16 vCPUs (Intel Xeon).", "r²SCAN+rVV10 single point on a slab in our DFT code, with a search for lower electronic states (221 atoms): 1,154 s on 32 vCPUs (Intel Xeon).", "optB88-vdW single point on a slab in our DFT code, with a search for lower electronic states (221 atoms): 454 s on 32 vCPUs (AMD EPYC).", "RPBE single point on a slab in our DFT code, with a search for lower electronic states (221 atoms): 454 s on 32 vCPUs (AMD EPYC).", "rev-vdW-DF2 force constants of an adsorbate by finite differences in our DFT code, 9 runs (221 atoms): 2,201 to 4,025 s each on 16 vCPUs (AMD EPYC, Intel Xeon)."]}